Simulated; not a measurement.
{"formula": "Pb3O2(SeO3)", "space_group": "Cmc2_1", "property": "Pockels effect", "method": {"name": "r²SCAN perturbation theory for χ⁽²⁾, the Raman tensors and the Born charges, and r²SCAN+rVV10 finite displacements for the vibrations at Γ, in a clamped cell at 0 K and at low optical frequency", "program": "The DFT code, with our own scripts for combining those by Veithen, Gonze and Ghosez's formula", "known_error": "In our tests on ten bulk crystals with gaps over 1.5 eV in r²SCAN, a main entry was typically 16% from the measured one and 0.6 to 1.3 times it, but three or four times off against films of AlN and GaN, and other entries were rougher."}, "notes": ["r is in Voigt's notation, with x, y and z along a, b and c. Symmetry gives the entries that aren't listed, and all change sign in the inverted crystal.", "Each largest value is over all polarisations of the light and directions of the field. The field's sense, which isn't given, is the one that makes r positive, and its parts' signs follow that.", "A field E changes the refractive index n by −n³rE/2.", "Where a cation has a lone pair, as Pb, Bi and Sn can, r²SCAN can greatly overstate the polar distortion, as it did in PbTiO₃ and Sn₂P₂S₆.", "The values leave out spin–orbit coupling.", "The remaining notes are on the crystal's structure and ground state.", "The gap in r²SCAN+rVV10 is typically 20 to 30% too narrow, by our tests.", "With spin–orbit coupling a gap in r²SCAN+rVV10 is usually too narrow, so it needn't be nearer the real one than the gap without."], "structure": {"cell": {"a": 10.523, "b": 10.64, "c": 5.728}, "sites": [["Pb", "4a", 0, 0.1182, 0], ["Pb", "8b", 0.2469, 0.1146, 0.4993], ["Se", "4a", 0, 0.3721, 0.5542], ["O", "4a", 0, 0.2198, 0.4664], ["O", "8b", 0.1284, 0.4308, 0.4063], ["O", "8b", 0.134, 0.0026, 0.2364]], "relaxed_in": "r²SCAN+rVV10", "starting_structure": "a measured one from the Crystallography Open Database"}, "values": {"largest_r_pm_per_V": 3.03, "largest_n3r_pm_per_V": 32.7, "largest_n3r_over_the_permittivity_along_the_field_pm_per_V": 1.53, "of_the_largest_r": {"light_polarised": "along c", "field": "along c", "electrons_part_pm_per_V": 1.53, "ions_part_pm_per_V": 1.5, "clamped_permittivity_along_the_field": 22.4, "vibrations_that_give_most": [{"frequency_cm-1": 76, "part_pm_per_V": 1.8, "kinetic_energy": "39% on Se, 32% on O and 29% on Pb"}, {"frequency_cm-1": 242, "part_pm_per_V": -0.57, "kinetic_energy": "95% on O"}, {"frequency_cm-1": 145, "part_pm_per_V": 0.4, "kinetic_energy": "65% on Pb and 28% on O"}]}, "of_the_largest_n3r_over_the_permittivity": {"light_polarised": "at θ = 27° from z and φ = 90° from x", "field": "at θ = 45° from z and φ = 90° from x", "refractive_index": 2.216, "r_pm_per_V": 2.37, "electrons_part_pm_per_V": 1.14, "ions_part_pm_per_V": 1.22, "clamped_permittivity_along_the_field": 16.8, "vibrations_that_give_most": [{"frequency_cm-1": 76, "part_pm_per_V": 1.17, "kinetic_energy": "39% on Se, 32% on O and 29% on Pb"}, {"frequency_cm-1": 242, "part_pm_per_V": -0.4, "kinetic_energy": "95% on O"}]}, "r_pm_per_V": {"r33": -3.03, "r23": -1.94, "r42": -0.66, "r13": 0.49, "r51": 0.29}, "electrons_parts_pm_per_V": {"r33": -1.53, "r23": -0.38, "r42": -0.39, "r13": -0.53, "r51": -0.57}, "ions_parts_pm_per_V": {"r33": -1.5, "r23": -1.56, "r42": -0.27, "r13": 1.02, "r51": 0.86}, "refractive_indices_for_light_polarised": {"along a": 2.281, "along b": 2.241, "along c": 2.209}}, "ground_state": {"method": "r²SCAN+rVV10", "program": "dft", "energy_above_hull_meV_per_atom": 0, "magnetic_order": "none"}, "notes_on_the_results": {"notes": ["The electrons' response keeps r²SCAN's own gap, which is about 3.0 eV on its k-mesh, though a mesh can miss the band edges. The cell is clamped, as above its acoustic resonances, so the part that a piezoelectric strain adds is left out.", "The product n³r is largest for about the same light and field as r."]}, "run_times": {"this_property": ["r²SCAN DFPT Raman tensors and χ⁽²⁾ with their ground state (18 atoms, 3×3×3 k-mesh, 80-point k-mesh for the density and further k-points of its own for the field's response): 3.5 min on 16 vCPUs (Intel Xeon).", "r²SCAN+rVV10 finite-difference Γ-point phonons with their ground state (18 atoms, 36 k-points): 2.6 min on 16 vCPUs (Intel Xeon).", "r²SCAN DFPT permittivity and Born charges with their ground state (18 atoms, 36 k-points, further k-points of its own for the field's response): 36 s on 16 vCPUs (AMD EPYC).", "Together these used 1.8 vCPU-hours."]}}